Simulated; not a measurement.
{"series": "The residual resistivity of Al (fcc) with defects, about 6 for each 100 of all the crystal's sites", "what_changes": "the defect", "about": "These values are gathered from the members' own records, and the series may have further members that aren't given here. A pair of members is compared in the methods that have both. The methods disagree on it if two put it in opposite orders, each by more than any stated margin, and it's otherwise too close to tell if one is within that margin. Signs are counted likewise. A percentage is null where the mean size is within the margin. Agreement between methods doesn't show that they're right.", "quantities": [{"quantity": "the residual resistivity, in µΩ·cm", "methods_and_checks": [{"for": ["Ag on sites of Al", "Ar on sites of Al", "Br on sites of Al", "Cu on sites of Al", "F on sites of Al", "Ga on sites of Al", "Ge on sites of Al", "I on sites of Al", "In on sites of Al", "Mg on sites of Al", "Mo on sites of Al", "Nb on sites of Al", "P on sites of Al", "Ru on sites of Al", "S on sites of Al", "Si on sites of Al", "Sn on sites of Al", "Ta on sites of Al", "Ti on sites of Al", "W on sites of Al", "Zn on sites of Al", "Zr on sites of Al"], "about": "The Kubo–Greenwood formula on plane-wave DFT in VASP, with our own extrapolation from an added scattering rate η to none, in three random supercells of about 200 sites, with their atoms at rest after relaxations by a learned potential and then PBEsol. The cells' scatter leaves a value unsure by several per cent or more, in all the methods alike, so close members' order is unsure. We didn't calculate whether a crystal would hold so much disorder. We compared about 680 of our results with about 3 defects for each 100 sites, in PBEsol, with the dilute limit by another method and program, which they needn't match exactly. In hosts with ample carriers, about 530 defects with no spin gave a median of 0.99 times that limit, with four fifths between 0.78 and 1.22 times, and all between 0.3 and 2.5. Another 70 weak scatterers, whose limit is under 5 µΩ·cm, gave 0.8 to 2.3 times, and 34 that were run with spin 0.2 to 1.9. In semimetals and other hosts with few carriers, 46 gave 0.1 to 3.3 times. That leaves out the cases that we call unresolved and ten whose guests lay in another place, and no larger amount was compared. The functionals share these errors, so their spread is no bound on them. This method narrowly passed its lab check on crystals. r²SCAN (or PBEsol, for three with moments) was off by a factor of 1.32 on average, where our limit for passing is 1.35, against the measured residual resistivities of 21 crystals with 2 to 26% of vacancies or solutes. It gave 0.6 to 1.3 times the measured value, but 3.5 times for one nitride whose perfect crystal is unstable. It put in the right order all ten pairs that differ only in amount, and whose measured values differ by over 20%. None had interstitials or exchanged atoms, and none was of NiAl, TiN, Ru, Mo, Rh or Ir."}, {"for": ["B between the sites", "H between the sites", "N between the sites", "O between the sites"], "about": "The Kubo–Greenwood formula on plane-wave DFT in VASP, with our own extrapolation from an added scattering rate η to none, in three random supercells of about 200 sites, with their atoms at rest after relaxations by a learned potential and then PBEsol. That potential alone chose the place between the sites. The cells' scatter leaves a value unsure by several per cent or more, in all the methods alike, so close members' order is unsure. We didn't calculate whether a crystal would hold so much disorder. We compared about 680 of our results with about 3 defects for each 100 sites, in PBEsol, with the dilute limit by another method and program, which they needn't match exactly. In hosts with ample carriers, about 530 defects with no spin gave a median of 0.99 times that limit, with four fifths between 0.78 and 1.22 times, and all between 0.3 and 2.5. Another 70 weak scatterers, whose limit is under 5 µΩ·cm, gave 0.8 to 2.3 times, and 34 that were run with spin 0.2 to 1.9. In semimetals and other hosts with few carriers, 46 gave 0.1 to 3.3 times. That leaves out the cases that we call unresolved and ten whose guests lay in another place, and no larger amount was compared. The functionals share these errors, so their spread is no bound on them. This method narrowly passed its lab check on crystals. r²SCAN (or PBEsol, for three with moments) was off by a factor of 1.32 on average, where our limit for passing is 1.35, against the measured residual resistivities of 21 crystals with 2 to 26% of vacancies or solutes. It gave 0.6 to 1.3 times the measured value, but 3.5 times for one nitride whose perfect crystal is unstable. It put in the right order all ten pairs that differ only in amount, and whose measured values differ by over 20%. None had interstitials or exchanged atoms, and none was of NiAl, TiN, Ru, Mo, Rh or Ir."}], "members": [{"member": "Ag on sites of Al", "r²SCAN": 5.4, "PBEsol": 5.2, "LDA": 5.1}, {"member": "Ar on sites of Al", "note": "In the relaxation up to 61% of a cell's atoms on sites moved by over 0.6 Å, so the lattice has partly rebuilt itself, and the name says only how it began. A cell changed its shape by 12%, which a film's surroundings might not allow.", "r²SCAN": 35.9, "PBEsol": 33.2, "LDA": 32.8}, {"member": "B between the sites", "r²SCAN": 15.7, "PBEsol": 14.1, "LDA": 13.8}, {"member": "Br on sites of Al", "note": "In the relaxation up to 38% of a cell's atoms on sites moved by over 0.6 Å, so the lattice has partly rebuilt itself, and the name says only how it began. A cell changed its shape by 9%, which a film's surroundings might not allow.", "r²SCAN": 26.6, "PBEsol": 23.9, "LDA": 23.6}, {"member": "Cu on sites of Al", "r²SCAN": 3.6, "PBEsol": 3.5, "LDA": 3.4}, {"member": "F on sites of Al", "note": "In the relaxation up to 13 of a cell's atoms on sites moved by over 0.6 Å, so many of its defects may have changed their form, and the name says only how they began.", "r²SCAN": 21.3, "PBEsol": 19.3, "LDA": 18.8}, {"member": "Ga on sites of Al", "note": "In PBEsol and LDA a higher range of η moves the value by over 20%.", "r²SCAN": 1.3, "PBEsol": 1.1, "LDA": 1.1}, {"member": "Ge on sites of Al", "r²SCAN": 4.2, "PBEsol": 3.7, "LDA": 3.7}, {"member": "H between the sites", "r²SCAN": 4.8, "PBEsol": 4.2, "LDA": 4.1}, {"member": "I on sites of Al", "note": "In the relaxation up to 57% of a cell's atoms on sites moved by over 0.6 Å, so the lattice has partly rebuilt itself, and the name says only how it began. A cell changed its shape by 12%, which a film's surroundings might not allow.", "r²SCAN": 30.8, "PBEsol": 27.7, "LDA": 27.4}, {"member": "In on sites of Al", "r²SCAN": 1.5, "PBEsol": 1.4, "LDA": 1.4}, {"member": "Mg on sites of Al", "r²SCAN": 2.4, "PBEsol": 2.4, "LDA": 2.4}, {"member": "Mo on sites of Al", "r²SCAN": 47.3, "PBEsol": 45.4, "LDA": 45.1}, {"member": "N between the sites", "r²SCAN": 21.2, "PBEsol": 19.6, "LDA": 19.1}, {"member": "Nb on sites of Al", "r²SCAN": 43.3, "PBEsol": 41.8, "LDA": 41.5}, {"member": "O between the sites", "r²SCAN": 17.9, "PBEsol": 16.6, "LDA": 16.2}, {"member": "P on sites of Al", "r²SCAN": 13.3, "PBEsol": 11.6, "LDA": 11.3}, {"member": "Ru on sites of Al", "r²SCAN": 34.6, "PBEsol": 32.7, "LDA": 32.1}, {"member": "S on sites of Al", "note": "In the relaxation up to 15 of a cell's atoms on sites moved by over 0.6 Å, so many of its defects may have changed their form, and the name says only how they began.", "r²SCAN": 24.6, "PBEsol": 22.2, "LDA": 21.7}, {"member": "Si on sites of Al", "r²SCAN": 3.2, "PBEsol": 2.8, "LDA": 2.7}, {"member": "Sn on sites of Al", "r²SCAN": 2.2, "PBEsol": 2.1, "LDA": 2.1}, {"member": "Ta on sites of Al", "r²SCAN": 40.6, "PBEsol": 39.2, "LDA": 39.0}, {"member": "Ti on sites of Al", "r²SCAN": 33.7, "PBEsol": 32.6, "LDA": 32.5}, {"member": "W on sites of Al", "r²SCAN": 44.8, "PBEsol": 42.8, "LDA": 42.3}, {"member": "Zn on sites of Al", "note": "In PBEsol and LDA a higher range of η moves the value by over 20%.", "r²SCAN": 1.2, "PBEsol": 1.2, "LDA": 1.1}, {"member": "Zr on sites of Al", "r²SCAN": 35.3, "PBEsol": 33.9, "LDA": 33.5}], "agreement": {"margin": 2.0, "all methods": {"on_each_member's_sign": {"agree": 23, "disagree": 0, "too_close_to_tell": 3}, "on_each_pair's_order": {"agree": 285, "disagree": 0, "too_close_to_tell": 40}}, "PBEsol against r²SCAN": {"on_each_member's_sign": {"agree": 23, "disagree": 0, "too_close_to_tell": 3}, "on_each_pair's_order": {"agree": 287, "disagree": 0, "too_close_to_tell": 38}, "mean_difference": -1.25, "mean_absolute_difference_as_percent_of_the_mean_size": 6.3, "mean_absolute_difference_in_changes_between_members_as_percent_of_their_mean_size": 5.9}, "LDA against r²SCAN": {"on_each_member's_sign": {"agree": 23, "disagree": 0, "too_close_to_tell": 3}, "on_each_pair's_order": {"agree": 285, "disagree": 0, "too_close_to_tell": 40}, "mean_difference": -1.5, "mean_absolute_difference_as_percent_of_the_mean_size": 7.5, "mean_absolute_difference_in_changes_between_members_as_percent_of_their_mean_size": 6.9}}}]}